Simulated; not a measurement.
{"formula": "Bi3ScO6", "space_group": "R-3", "property": "doping limits", "method": {"name": "r²SCAN supercells of the charged native defects, at one k-point, corrected for their size, and set against HSE06's band edges", "program": "VASP 6.6.1, with our DFT code for the band edges and the permittivity, and pydefect 0.10.1 for the correction", "known_error": "Where two crystals' limits differed by 0.75 eV or more, the one with the lower value had reached the higher measured carrier density in 26 of 26 p-type pairs, mostly against three oxides, and 36 of 47 n-type ones, and in wide gaps the limits can be too hopeful by 0.7 eV or more."}, "notes": ["The limits are from vacancies of Bi, Sc and O; interstitial Bi, Sc and O; the antisites O on Sc, O on Bi, Sc on O, Bi on O and Bi on Sc. Net charges are in brackets, with any spin. With its electrons paired, each is taken at its usual charges, or, if it has none, at growing charges of both signs, up to one that is too great for it, and beyond 4 only as far as its ions' full charges lead. Unpaired electrons are tried where one of those states has a level for them. A listed state needn't be the defect's stable one anywhere in the gap, and at a high charge may include carriers that the host traps beside it. The supercell has 60 atoms, and its images lie 10.2 Å apart. There, at one mean-value k-point, away from Γ, VASP relaxed 114 defect structures with PBEsol, and then, with r²SCAN, each defect's best at each charge that it held. A relaxation stops, often at its first step in the second functional, once it is predicted to gain under 4 meV more in the first or 8 meV in the second, and that gain is counted. One that runs out of steps may have up to 50 meV left. The size correction (after Kumagai and Oba) uses a static permittivity of 19 to 36 by axis.", "A limit is the Fermi level at which the first of these native defects costs nothing, and says nothing of whether a dopant dissolves or is shallow.", "The remaining notes are on the crystal's structure and ground state.", "With spin–orbit coupling a gap in r²SCAN is usually too narrow, so it needn't be nearer the real one than the gap without."], "caution": "Some of these results are doubtful; see the notes after them.", "values": {"host_band_gap_eV": 3.46, "p_type_limit_above_valence_band_eV": null, "n_type_limit_below_conduction_band_eV": 1.37, "growth_for_these_limits": "the best for each doping"}, "structure": {"cell": {"a": 10.219, "c": 10.647}, "sites": [["Bi", "18f", 0.0488, 0.2577, 0.2023], ["Sc", "3a", 0, 0, 0], ["Sc", "3b", 0, 0, 0.5], ["O", "18f", 0.0213, 0.1723, 0.8767], ["O", "18f", 0.0533, 0.1965, 0.3928]], "relaxed_in": "r²SCAN", "starting_structure": "a calculated one from the Alexandria database"}, "ground_state": {"method": "r²SCAN", "program": "our DFT code", "energy_above_hull_meV_per_atom": 59, "magnetic_order": "none"}, "notes_on_the_results": {"notes": ["Aligned by the mean electrostatic potential, HSE06's valence-band top lies 0.45 eV below r²SCAN's, and its conduction-band bottom 0.22 eV above r²SCAN's, whose gap is 2.79 eV with the supercell's settings. These values leave out spin–orbit coupling, which narrows the ground state's gap by 0.24 eV. The chemical potentials are bounded by the crystal's competing phases, calculated in our DFT code with r²SCAN at 0 K, and by O₂ at 1000 K and 1 bar, with free energies from CODATA and the NIST-JANAF tables. Any lower form of its own formula is ignored. These energies put the crystal 59 meV per atom above its competing phases of other formulas, so it is taken as level with them, which narrows the chemical potentials' range or fixes them. No growth is in equilibrium with so unstable a crystal. Its own atoms' chemical potentials are on average 0.06 eV higher than those that are used, and one element's may be many times that, which could shift a limit either way.", "p-type limit: not settled, since the whole cell rearranged around one form of Sc on O (5+), which might pin first. The structures that did settle put it at 0.86 eV or more, counted from the valence-band top into the gap. With the Fermi level at that value, Bi on Sc (2+) costs nothing. This is with chemical potentials, counted from the elements at 0 K, of −1.56 eV for Bi, −7.99 eV for Sc and −1.10 eV for O, in equilibrium with O₂ gas at 1000 K and 1 bar, solid Bi₂O₃ from the Materials Project and solid Sc₂O₃ from the Materials Project.", "In that growth, with the Fermi level at the valence-band top, the formation energies, in the order in which the donors would pin it, are −1.72 eV for Bi on Sc (2+), −1.43 eV for the O vacancy (2+), −2.45 eV for Bi on O (5+), −2.35 eV for interstitial Bi (5+), −2.22 eV for Sc on O (5+), −1.08 eV for interstitial Sc (3+), −0.30 eV for Bi on Sc (+, spin 1/2), −0.67 eV for interstitial Bi (3+), −0.50 eV for Bi on O (4+, spin 1/2), −0.24 eV for Sc on O (4+, spin 1/2), 0.64 eV for Bi on O (3+), 1.81 eV for Sc on O (3+), 1.31 eV for interstitial Sc (2+, spin 1/2), 0.76 eV for the O vacancy (+, spin 1/2), 1.55 eV for interstitial Bi (2+, spin 1/2), 3.15 eV for O on Sc (3+), 3.37 eV for O on Bi (3+), 2.83 eV for O on Bi (2+, spin 1/2), 2.99 eV for O on Sc (2+, spin 3/2), 3.15 eV for Bi on O (2+, spin 1/2), 4.50 eV for Sc on O (2+, spin 1/2), 3.81 eV for O on Bi (+), 4.07 eV for O on Sc (+), 4.71 eV for Bi on O (+) and 6.88 eV for Sc on O (+). Where a defect costs more at a greater charge, by these energies it never takes that charge with the Fermi level in the gap. For a lower form of O on Sc (2+, spin 3/2), O on Sc (4+) and a lower form of Sc on O (+) there is only a rough estimate from PBEsol, by which each would pin the Fermi level later. Bi on Sc (2+) has 6 O at 2.12 Å, where Sc had 6 O at 2.12 Å.", "n-type limit: 1.37 eV, counted from the conduction-band bottom into the gap. With the Fermi level there, the Sc vacancy (3−) costs nothing. This is with chemical potentials, counted from the elements at 0 K, of 0.00 eV for Bi, −6.43 eV for Sc and −2.14 eV for O, in equilibrium with elemental Bi, solid Bi₂O₃ from the Materials Project and solid Sc₂O₃ from the Materials Project.", "In that growth, with the Fermi level at the conduction-band bottom, the formation energies, in the order in which the acceptors would pin it, are −4.10 eV for the Sc vacancy (3−), −6.02 eV for O on Sc (5−), −3.16 eV for the Bi vacancy (3−), −1.93 eV for interstitial O (2−), −4.82 eV for O on Bi (5−), −1.29 eV for O on Sc (3−), −0.61 eV for the Bi vacancy (2−, spin 1/2), −0.30 eV for O on Bi (3−), 1.43 eV for O on Sc (2−, spin 1/2), 0.73 eV for interstitial O (−, spin 1/2), 1.86 eV for O on Bi (2−, spin 1/2), 2.62 eV for Bi on O (−), 3.90 eV for O on Sc (−) and 4.66 eV for O on Bi (−). For Sc on O (−), Sc on O (3−) and Bi on O (3−) there is only a rough estimate from PBEsol, by which each would pin the Fermi level later. Around the Sc vacancy (3−), its 6 nearest O (at first 2.12 Å away) move about 0.25 Å outwards.", "HSE06 often falls short in a gap this wide. DD-RSH-CAM, a hybrid whose exact exchange follows the crystal's screening in r²SCAN, puts the band edges 4.1 eV apart, by our DFT code and without spin–orbit coupling. In oxides that is often 0.5 eV or more too wide. With its edges in place of HSE06's, the same defects would give an n-type limit of 1.55 eV. In our tests on four oxides and nitrides, published n-type limits lay within about 0.2 eV of DD-RSH-CAM's, and three p-type ones between the two hybrids'.", "Interstitial Bi (6+), interstitial Bi (4+) and the Sc vacancy (2−) are left out, since each doesn't hold that charge here, and takes electrons from the valence band or from distant atoms. Bi on O (2−) is left out, since it doesn't hold that charge here, and gives electrons to the conduction band or to distant atoms. Whether a defect holds a charge was tested only in PBEsol or r²SCAN, so a state that is left out might be held with the Fermi level between r²SCAN's band edge and HSE06's. A hole or an electron in a wide orbital that is made of a band's own states is taken to move with that band's edge from r²SCAN to HSE06. The formation energies above include that change, which is 0.91 eV for O on Bi (3+).", "The remaining notes are on the crystal's structure and ground state.", "Without spin–orbit coupling, a wide gap in r²SCAN of an oxide of Bi is typically within about 10% of the measured edge of absorption."]}, "run_times": {"this_property": ["Our DFT code, r²SCAN single point (20 atoms, 54 k-points): 15 s on 4 vCPUs (Intel Xeon 6975P-C).", "Our DFT code, HSE06 single point with band energies (20 atoms, 54 k-points, bands at 1 k-point): 1.8 min on 16 vCPUs (AMD EPYC).", "Our DFT code, r²SCAN single point with band energies (20 atoms, 81 k-points, bands at 4 k-points): 17 s on 4 vCPUs (AMD EPYC).", "Our DFT code, r²SCAN DFPT Γ-point phonons, permittivity and Born charges with their ground state (20 atoms, 54 k-points, further k-points of its own for the field's response): 67 s on 16 vCPUs (AMD EPYC).", "pydefect, finite-size charge corrections, 158 runs: 2 to 3 s each on 4 vCPUs, summing to 6.8 min.", "Our DFT code, r²SCAN DFPT permittivity and Born charges with their ground state (20 atoms, 54 k-points, further k-points of its own for the field's response): 19 s on 16 vCPUs (AMD EPYC).", "Our DFT code, RPA@r²SCAN dielectric matrix at one q-point with its ground state (20 atoms, 4 k-points, 1,339 empty bands, 150 eV screening cutoff): 23 s on 16 vCPUs (AMD EPYC).", "Our DFT code, DD-RSH-CAM single point (20 atoms, 54 k-points): 1.8 min on 16 vCPUs (AMD EPYC).", "Our DFT code, DD-RSH-CAM's screened stand-in single point with band energies (20 atoms, 54 k-points, bands at 1 k-point): 2.8 min on 16 vCPUs (AMD EPYC).", "Its runs, timed or not, include those on the perfect crystal, and any on an element, but not those behind its hull of competing phases."]}}